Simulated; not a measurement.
{"formula": "TiNi", "space_group": "Pnma", "property": "Bader charges", "method": {"name": "r²SCAN, with Bader's analysis of the density", "program": "our DFT code", "known_error": "In our tests on over 100 crystals, our DFT code's and VASP's mean charges of an element differed by 0.01 e in the median, and by about 0.3 e at most, in perchlorates, where our DFT code's match a calculation with all the electrons."}, "notes": ["A Bader charge is not an oxidation state: in a salt it's usually smaller, and in an alloy it also counts how the atoms share the space.", "Our own script averages the atoms' charges, and gives any maximum of the density on a bond between two like atoms of a non-metal or metalloid to those atoms.", "Electrons between the atoms, as in an electride, count as an atom's unless the density has a maximum there."], "structure": {"cell": {"a": 5.159, "b": 4.065, "c": 5.096}, "sites": [["Ti", "4c", 0.1595, 0.25, 0.1293], ["Ni", "4c", 0.0607, 0.25, 0.6398]], "relaxed_in": "r²SCAN", "starting_structure": "a calculated one from the Open Quantum Materials Database"}, "values": {"mean_charges_e": {"Ti": 1.31, "Ni": -1.31}, "mean_basin_volumes_Å3": {"Ti": 10.3, "Ni": 16.4}}, "ground_state": {"method": "r²SCAN", "program": "our DFT code", "energy_above_hull_meV_per_atom": 0, "magnetic_order": "none"}, "run_times": {"this_property": ["Our DFT code, r²SCAN single point with Bader charges (8 atoms, 784 k-points): 63 s on 4 vCPUs (Intel Xeon)."]}}